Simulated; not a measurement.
{"formula": "Y3Mg3Ir2Al", "space_group": "P-62m", "property": "electric field gradients and quadrupole couplings", "method": {"name": "r²SCAN", "program": "dft", "known_error": "These runs use's own PAW data, which differ from the ground state's."}, "notes": ["The gradients are for atoms at rest. Vzz is the tensor's principal value of largest size. A coupling is the size of eQVzz/h, for the isotope's tabulated quadrupole moment Q (Stone, IAEA, INDC(NDS)-0833, 2021).", "Spin–orbit coupling is left out, which can move the gradients at and beside Ir. In our tests it moved some heavy elements' by next to nothing, and Bi's in Bi₂Se₃ by over half."], "caution": "Some of these results are doubtful; see the notes after them.", "values": {"sites": {"Y": {"Vzz_1e21_V_per_m2": 5.34, "asymmetry": 0.81}, "Mg": {"Vzz_1e21_V_per_m2": 0.57, "asymmetry": 0.99, "isotope": "25Mg", "quadrupole_coupling_size_MHz": 2.75, "highest_NQR_line_MHz": 0.729}, "Ir": {"Vzz_1e21_V_per_m2": 12.4, "asymmetry": 0.0, "Vzz_axis": "along c", "isotope": "191Ir", "quadrupole_coupling_size_MHz": 244, "highest_NQR_line_MHz": 122}, "Al": {"Vzz_1e21_V_per_m2": null}}}, "structure": {"cell": {"a": 7.296, "c": 4.175}, "sites": [["Y", "3f", 0.4262, 0, 0], ["Mg", "3g", 0.7486, 0, 0.5], ["Ir", "2d", "1/3", "2/3", 0.5], ["Al", "1a", 0, 0, 0]], "relaxed_in": "r²SCAN", "starting_structure": "a calculated one from the Open Quantum Materials Database"}, "ground_state": {"method": "r²SCAN", "program": "dft", "energy_above_hull_meV_per_atom": 102, "magnetic_order": "none"}, "notes_on_the_results": {"notes": ["In 10²¹ V/m², Vzz comes out as +0.33 (asymmetry 0.00) at Al. That isn't given as a value, since it changes much with the k-points.", "By Löwdin's projections in the DFT code, Ir's d orbitals hold 8.39 electrons, and dxy + dx²−y² − (dxz + dyz)/2 − dz² is +0.02, with z along the axis of Vzz. These counts move charge from anions to cations, so they compare only between sites with like neighbours, and to about 0.03 electron. A positive imbalance makes Vzz more positive, but uneven p orbitals, which aren't counted, often outweigh it.", "The gradient at Ir is less sure than the known error says.", "At Y and Mg, a coarser mesh of k-points may change the gradient by up to a quarter, or by 0.04 × 10²¹ V/m² where it is small.", "Where the asymmetry is near 1, Vzz's sign and axis say little."]}, "run_times": {"this_property": ["r²SCAN single point with electric field gradients (9 atoms, 2,420 k-points): 79 s on 4 vCPUs (Intel Xeon).", "r²SCAN single point with electric field gradients on a coarser k-mesh as a check (9 atoms, 1,215 k-points): 82 s on 4 vCPUs (Intel Xeon).", "r²SCAN single point (9 atoms, 588 k-points): 36 s on 4 vCPUs (Intel Xeon).", "Together these used 13 vCPU-minutes."]}}